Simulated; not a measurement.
{"formula": "La3Ga2Sn2", "space_group": "Immm", "property": "Mössbauer parameters", "of": {"nucleus": "119Sn"}, "method": {"name": "r²SCAN", "program": "dft", "known_error": "In our tests its isomer shifts missed 27 measured ones by 0.12 mm/s on average, and its splittings were typically a quarter off, and too large for tin(II)."}, "notes": ["The parameters are for atoms at rest. Velocities are for the γ ray of 23.87 keV. The splitting has the sign of eQVzz, for the excited level's tabulated quadrupole moment Q of −132 mb (Stone, IAEA, INDC(NDS)-0833, 2021).", "The hyperfine field rests on the calculated magnetic order, leaves out its orbital and dipolar parts, and isn't given as a value. At Sb in Pd₂MnSb it was 15% too large (Phys. Rev. C 13, OSTI 7362589).", "The isomer shift is against CaSnO₃ or SnO₂, from the density at the nucleus by a straight line that is fitted to the measured shifts of 27 sites. How well it ranks similar crystals hasn't been tested.", "Spin–orbit coupling is left out, which can move the gradients at and beside Sn. In our tests it moved some heavy elements' by next to nothing, and Bi's in Bi₂Se₃ by over half.", "The gradients are those of the magnetic state, whose order, uneven filling of the orbitals or slight distortion can give a site a gradient or an asymmetry that the structure's symmetry forbids.", "The remaining notes are on the crystal's structure and ground state.", "r²SCAN can give a metal moments that are too large, or that the real one lacks, and can choose the wrong order."], "caution": "The crystal's structure or ground state is in some doubt; see the notes after the results.", "structure": {"cell": {"a": 4.397, "b": 4.645, "c": 19.628}, "sites": [["La", "2a", 0, 0, 0], ["La", "4j", 0.5, 0, 0.184], ["Ga", "4i", 0, 0, 0.4381], ["Sn", "4j", 0.5, 0, 0.3585]], "relaxed_in": "r²SCAN", "starting_structure": "a calculated one from the Alexandria database"}, "values": {"sites": {"Sn": {"isomer_shift_mm_per_s": 1.85, "quadrupole_splitting_mm_per_s": 0.92, "Vzz_1e21_V_per_m2": -10.8, "asymmetry": 0.4, "Vzz_axis": "along b", "contact_hyperfine_field_T": null}}}, "ground_state": {"method": "r²SCAN", "program": "dft", "energy_above_hull_meV_per_atom": 25, "magnetic_order": "antiferromagnetic", "kind_of_order_is_decided_in_this_method": false}, "notes_on_the_results": {"notes": ["At Sn the calculation gives a contact hyperfine field of size 7.5 T.", "By Löwdin's projections, Sn's valence shell holds 1.27 s and 2.93 p electrons, of which the p orbital along the axis of Vzz holds 1.08 electrons, and the two across it 0.92 each on average. These counts move charge from anions to cations, so they compare only between sites with like neighbours, and to about 0.03 electron. In our tests an imbalance of under 0.2 electron followed the gradient poorly. In a few test crystals an s electron was worth about +3.6 mm/s of shift, and a p electron −0.4.", "The remaining notes are on the crystal's structure and ground state.", "The magnetic order is undecided, since the lowest states are too close to rank with confidence."]}, "run_times": {"this_property": ["r²SCAN single point with electric field gradients, 2 runs (14 atoms, spin-polarised): 51 s (216 k-points) and 59 s (484 k-points) on 16 vCPUs (AMD EPYC).", "r²SCAN single point (14 atoms, 240 k-points, spin-polarised): 68 s on 16 vCPUs (AMD EPYC).", "Together these used 47 vCPU-minutes."]}}